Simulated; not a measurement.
{"formula": "CuBSe2", "space_group": "Pna2_1", "property": "Pockels effect", "method": {"name": "r²SCAN perturbation theory for χ⁽²⁾, the Raman tensors, the Born charges and the vibrations at Γ, in a clamped cell at 0 K and at low optical frequency", "program": "The DFT code, with our own scripts for combining those by Veithen, Gonze and Ghosez's formula", "known_error": "In our tests on ten bulk crystals with gaps over 1.5 eV in r²SCAN, a main entry was typically 16% from the measured one and 0.6 to 1.3 times it, but three or four times off against films of AlN and GaN, and other entries were rougher."}, "notes": ["r is in Voigt's notation, with x, y and z along a, b and c. Symmetry gives the entries that aren't listed, and all change sign in the inverted crystal.", "Each largest value is over all polarisations of the light and directions of the field. The field's sense, which isn't given, is the one that makes r positive, and its parts' signs follow that.", "A field E changes the refractive index n by −n³rE/2.", "Copper's filled 3d levels lie too high in r²SCAN, which often makes the gap far too narrow, so the electrons' response may be several times too large.", "The remaining notes are on the crystal's structure and ground state.", "r²SCAN puts Cu's and Ag's filled d levels too high, so such a compound's gap is typically 0.6 to 1.1 eV too narrow, and can close."], "values": {"largest_r_pm_per_V": 0.6, "largest_n3r_pm_per_V": 15.3, "largest_n3r_over_the_permittivity_along_the_field_pm_per_V": 1.55, "of_the_largest_r": {"light_polarised": "along a", "field": "along c", "electrons_part_pm_per_V": 0.39, "ions_part_pm_per_V": 0.21, "clamped_permittivity_along_the_field": 9.85, "vibrations_that_give_most": [{"frequency_cm-1": 514, "part_pm_per_V": 0.19, "kinetic_energy": "91% on B"}, {"frequency_cm-1": 537, "part_pm_per_V": -0.06, "kinetic_energy": "93% on B"}, {"frequency_cm-1": 237, "part_pm_per_V": 0.05, "kinetic_energy": "78% on Se and 20% on Cu"}]}, "r_pm_per_V": {"r13": -0.6, "r33": 0.42, "r51": -0.41, "r42": -0.39, "r23": -0.26}, "electrons_parts_pm_per_V": {"r13": -0.39, "r33": 0.79, "r51": -0.38, "r42": -0.15, "r23": -0.17}, "ions_parts_pm_per_V": {"r13": -0.21, "r33": -0.38, "r51": -0.03, "r42": -0.23, "r23": -0.09}, "refractive_indices_for_light_polarised": {"along a": 2.947, "along b": 2.882, "along c": 2.986}}, "structure": {"cell": {"a": 6.137, "b": 7.381, "c": 5.986}, "sites": [["Cu", "4a", 0.0876, 0.1257, 0], ["B", "4a", 0.0647, 0.6266, 0.0084], ["Se", "4a", 0.0577, 0.6044, 0.6558], ["Se", "4a", 0.1072, 0.144, 0.607]], "relaxed_in": "r²SCAN", "starting_structure": "a calculated one from the Alexandria database"}, "ground_state": {"method": "r²SCAN", "program": "dft", "energy_above_hull_meV_per_atom": 44, "magnetic_order": "none"}, "notes_on_the_results": {"notes": ["The electrons' response keeps r²SCAN's own gap, which is about 2.0 eV on its k-mesh, though a mesh can miss the band edges. The cell is clamped, as above its acoustic resonances, so the part that a piezoelectric strain adds is left out.", "The product n³r is largest for about the same light and field as r.", "The ratio of n³r to the clamped permittivity along the field is largest for about the same light and field as r."]}, "run_times": {"this_property": ["r²SCAN DFPT Raman tensors and χ⁽²⁾ with their ground state (16 atoms, 48 k-points, 180-point k-mesh for the density and further k-points of its own for the field's response): 14 min on 16 vCPUs (Intel Xeon).", "r²SCAN DFPT Γ-point phonons, permittivity and Born charges with their ground state (16 atoms, 72 k-points, further k-points of its own for the field's response): 2.1 min on 16 vCPUs (AMD EPYC).", "Together these used 4.3 vCPU-hours."]}}